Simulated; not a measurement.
{"formula": "SrGeWO6", "space_group": "P312", "property": "spin–orbit splittings at the band edges", "method": {"name": "r²SCAN with spin–orbit coupling", "program": "dft", "known_error": "In our tests on 11 semiconductors with no atom heavier than tellurium, r²SCAN's split-off energies were typically 5% under the measured ones (in Carrier and Wei, arXiv:cond-mat/0403409), while its gaps are usually too narrow, and its spin splittings have had only one test against measurement (Sakano et al., arXiv:1205.3005)."}, "notes": ["The bands, and so the gap, were made self-consistent with spin–orbit coupling, with no atom moved.", "Coordinates of k are in the reciprocal axes of the conventional cell.", "The remaining notes are on the crystal's structure and ground state.", "In a wide-gap oxide of Ti, V, Nb, Ta, Mo or W, the gap in r²SCAN is typically 0 to 15% below the measured edge of absorption, by our tests."], "structure": {"cell": {"a": 5.102, "c": 5.355}, "sites": [["Sr", "1a", 0, 0, 0], ["Ge", "1d", "1/3", "2/3", 0.5], ["W", "1f", "2/3", "1/3", 0.5], ["O", "6l", 0.0035, 0.3885, 0.6994]], "relaxed_in": "r²SCAN", "starting_structure": "a calculated one from the Open Quantum Materials Database"}, "values": {"r²SCAN_gap_without_the_coupling_eV": 3.01, "r²SCAN_gap_with_the_coupling_eV": 2.97, "valence_top_at": "near k = (0.29, 0, 0)", "conduction_bottom_at": "Γ", "valence_spin_splitting_meV": 31, "conduction_spin_splitting_meV": 0, "conduction_spin_splitting_coefficient_α_eV_Å": 0.09}, "ground_state": {"method": "r²SCAN", "program": "dft", "energy_above_hull_meV_per_atom": 90, "magnetic_order": "none"}, "notes_on_the_results": {"notes": ["Without the coupling, neither edge is a threefold level that lies clear of the other bands, so no split-off energy is given.", "Spins at the valence edge: the band's two branches lie 31 meV apart. The edge is a valley away from the k-points at which time reversal makes them meet, so it has no linear coefficient.", "Spins at the conduction edge: the band's two branches lie within 1 meV of each other. Near Γ they part by 2αk, with a linear coefficient α of 0.09 eV Å across [0 0 1] and next to nothing along it. The spins point towards the point or away from it, in a radial pattern. Their component along any one axis makes up at most 50% of their squared length, with each direction of k weighted by its splitting squared. Rashba's pattern makes up 0% of the spins' squared length, with the same weights."]}, "run_times": {"this_property": ["r²SCAN+SOC single point with band energies (9 atoms, 81 k-points, with a search for the band edges over many further k-points): 14 s on 16 vCPUs (AMD EPYC)."]}}